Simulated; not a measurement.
{"formula": "CaTiAs", "space_group": "P4/nmm", "property": "relaxed structure and formation energy", "method": {"name": "r²SCAN", "program": "dft", "known_error": "On compounds other than oxides and halides in our tests, it missed measured formation enthalpies by 0.06 eV per atom and volumes by 1.6% on average. Its competing phases and elements may have used any of our builds. Put on one zero, their energies agreed within 0.13 meV per atom in nine of ten, but about one magnetic run in fifty ended in another state."}, "notes": ["A learned potential took the relaxation's first steps, and DFT finished it. No distortion of lower symmetry was looked for, except any that an order of spins or orbitals brings, so the crystal may be unstable against one.", "The hull is built from a list of measured and predicted phases of these elements, in the same method. Most of those were relaxed by a learned potential and then loosely by DFT, which in a few left the potential's cell as it was.", "In our tests the cohesive energies of 22 transition metals missed by 0.4 eV per atom on average, and a compound carries its elements' errors in proportion.", "The states at the Fermi level are averaged over about 0.1 eV.", "Our list of phases has no other structure of this formula, so none was compared.", "r²SCAN can give a metal moments that are too large, or that the real one lacks, and can choose the wrong order."], "caution": "Some of these results are doubtful; see the notes after them.", "values": {"formation_energy_eV_per_atom": -1.014, "energy_above_hull_meV_per_atom": 78, "cohesive_energy_eV_per_atom": 4.23, "band_gap_eV": 0.0, "states_at_fermi_level_per_eV_per_atom": 0.13, "unenhanced_sommerfeld_coefficient_mJ_per_K2_per_mol_of_atoms": 0.3, "density_g_per_cm3": 4.27, "volume_Å3_per_atom": 21.1, "magnetic_order": "antiferromagnetic", "kind_of_order_is_decided_in_this_method": true, "net_moment_μB_per_formula_unit": 0.0, "dimensions_of_bonding": 3, "is_polar": false, "nearest_neighbours_Å": {"Ti–As": 2.74, "Ca–As": 2.97}, "neighbours": {"Ca": "5 As (4 at 2.97 and 1 at 3.26 Å) and 4 Ti at 3.35 Å", "Ti": "4 As at 2.74 Å, 4 Ti at 2.85 Å and 4 Ca at 3.35 Å [TiAs₄ tetrahedron, angles 95 to 117°]", "As": "4 Ti at 2.74 Å and 5 Ca (4 at 2.97 and 1 at 3.26 Å)"}, "shortest_distances_of_other_pairs_Å": {"Ca–Ca": 3.75}, "lowest_mixture_of_other_formulas": [{"formula": "Ca3As2", "space_group": "Pnma", "share_of_atoms": 0.556, "formation_energy_eV_per_atom": -1.376, "structure_is_from": "our own calculations"}, {"formula": "Ti3As", "space_group": "P4_2/n", "share_of_atoms": 0.444, "formation_energy_eV_per_atom": -0.739, "structure_is_from": "the Materials Project"}], "energy_above_that_mixture_meV_per_atom": 78}, "structure": {"origin_choice": 2, "cell": {"a": 4.035, "c": 7.775}, "sites": [["Ca", "2c", 0.25, 0.25, 0.3434], ["Ti", "2a", 0.75, 0.25, 0], ["As", "2c", 0.25, 0.25, 0.7622]], "relaxed_in": "r²SCAN", "before_relaxation": {"source": "a calculated one from the Alexandria database", "space_group": "P4/nmm", "origin_choice": 2, "cell": {"a": 4.034, "c": 7.835}, "sites": [["Ca", "2c", 0.25, 0.25, 0.3427], ["Ti", "2a", 0.75, 0.25, 0], ["As", "2c", 0.25, 0.25, 0.7663]]}}, "notes_on_the_results": {"notes": ["Through its 5 As, Ca shares edges with 8 Ca and 4 Ti, and corners with 4 Ca (Ca–As–Ca 148°) and 12 Ti. Through its 4 As, Ti shares edges with 4 Ca and 4 Ti, and corners with 12 Ca and 4 Ti (Ti–As–Ti 95°).", "The formation energy is relative to fcc Ca, ω-Ti (lower in r²SCAN than its usual form) and black As (not its usual form).", "In its magnetic order, a distortion strains the crystal by up to 0.4%, which is averaged out in the structure that is given.", "It has no gap, as the valence and conduction bands overlap, by at least 0.24 eV."]}, "run_times": {"relaxation_and_ground_state": ["The learned potential PET-MAD, first guess at the structure, which DFT may not use (6 atoms): 9 s on 4 vCPUs (Intel Xeon).", "r²SCAN single point, 15 runs: from 6 s (6 atoms, 294 k-points, light settings) to 29 s (6 atoms, 720 k-points, spin-polarised) on 4 vCPUs (AMD EPYC), summing to 4.2 min.", "r²SCAN single point, 6 runs (spin-polarised): from 8 s (12 atoms, 144 k-points, light settings) to 1.7 min (24 atoms, 256 k-points) on 16 vCPUs (AMD EPYC), summing to 3.4 min.", "r²SCAN relaxation, 5 runs (spin-polarised): from 7 s (6 atoms, 294 k-points, 4 steps) to 82 s (24 atoms, 96 k-points, 5 steps) on 16 vCPUs (AMD EPYC), summing to 2.2 min.", "r²SCAN single point (6 atoms, 294 k-points, spin-polarised, light settings): 76 s on 4 vCPUs (AMD EPYC).", "r²SCAN single point (24 atoms, 108 k-points, spin-polarised, light settings): 2.1 min on 16 vCPUs (AMD EPYC).", "r²SCAN single point with band energies, 2 runs (24 atoms, 256 k-points, spin-polarised): 2.0 min (bands at 30 k-points) and 2.8 min (bands at 258 k-points) on 16 vCPUs (AMD EPYC).", "Together these used 3.7 vCPU-hours."]}}